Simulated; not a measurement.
{"formula": "Pd2RuTe6", "space_group": "Pnnm", "property": "orbital make-up of the electronic states", "method": {"name": "r²SCAN+rVV10, with Löwdin's projections of the states", "program": "our DFT code", "known_error": "In our tests on 61 crystals, our DFT code and VASP agreed within 0.05 eV on a centre and 1 point on a share nine times in ten, but another choice of orbitals often changes a share by 10 to 60% of itself, and typically moves a centre by 0.1 eV, or by 0.3 for an early metal's d and 0.7 for a metal's p."}, "notes": ["Our DFT code projects the states on free atoms' orbitals, made orthogonal by Löwdin's method, and our own script averages over energy, so counts and shares are approximate.", "A shell's centre is the mean energy of the middle 80% of its filled states, over all its element's atoms, and its marks are the means around their 10% and 90% points. Its count includes its share of the bonds, so a formally empty shell has one too.", "Energies are from the Fermi level, and states are counted down to −12 eV, or −17 for Te 5s and Te 5p. A shell may have gaps between its marks, so its centre is a mean and needn't be a level. Weight in a distant band can pull a mark far out, and the centre too.", "Densities of states are of both spins, and are converged to about 5%, except beside narrow peaks and in dips. Those at the Fermi level are averaged over about 0.1 eV, so beside a steep edge they take in its tail.", "The rest of the states lies in shells that aren't named, such as most elements' outer s, or in no orbital, as between the atoms. Most metals' empty p shells aren't projected on, so their neighbours' counts and shares take in part of that weight.", "These states are calculated without spin–orbit coupling, which would split Te 5p."], "values": {"filled_shells": {"Pd 4d": {"electrons_per_atom": 9.2, "centre_eV": -3.65, "lower_mark_eV": -5.3, "upper_mark_eV": -2.0}, "Ru 4d": {"electrons_per_atom": 7.5, "centre_eV": -2.31, "lower_mark_eV": -4.9, "upper_mark_eV": -0.7}, "Te 5s": {"electrons_per_atom": 1.8, "centre_eV": -11.72, "lower_mark_eV": -13.0, "upper_mark_eV": -7.0}, "Te 5p": {"electrons_per_atom": 4.1, "centre_eV": -3.51, "lower_mark_eV": -5.9, "upper_mark_eV": -0.8}}, "states_at_the_fermi_level_per_eV_per_atom": 0.36, "mean_states_per_eV_per_atom_in_ranges_from_the_fermi_level": {"−1.5 to 0 eV": 0.65, "−0.3 to 0 eV": 0.46, "0 to 0.3 eV": 0.43, "0 to 1.5 eV": 0.49}, "shares_at_the_fermi_level_percent": {"Te 5p": 59, "Ru 4d": 17, "Pd 4d": 14, "Te 5s": 5, "the rest": 4}, "states_at_the_fermi_level_per_eV_per_atom_of_its_element": {"Pd 4d": 0.24, "Ru 4d": 0.56, "Te 5s": 0.028, "Te 5p": 0.32}}, "structure": {"cell": {"a": 5.263, "b": 7.003, "c": 11.865}, "sites": [["Pd", "4e", 0, 0, 0.1742], ["Ru", "2c", 0, 0.5, 0], ["Te", "4g", 0.2696, 0.1807, 0], ["Te", "8h", 0.2281, 0.1822, 0.3477]], "relaxed_in": "r²SCAN+rVV10", "starting_structure": "a calculated one from the Alexandria database"}, "ground_state": {"method": "r²SCAN+rVV10", "program": "our DFT code", "energy_above_hull_meV_per_atom": 79, "magnetic_order": "none"}, "notes_on_the_results": {"notes": ["Within 1.5 eV of the Fermi level the density of states, per eV and atom and averaged over about 0.1 eV, is highest (0.83) at −1.15 eV. Within 1.5 eV of the Fermi level it is lowest (0.27) at +0.50 eV."]}, "run_times": {"this_property": ["Our DFT code, r²SCAN+rVV10 single point with density of states (18 atoms, 105 k-points, 780-point k-mesh for the density of states): 91 s on 16 vCPUs (Intel Xeon)."]}}